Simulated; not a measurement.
{"formula": "NaMnICl2", "space_group": "P2_1/m", "property": "band gap", "method": {"name": "HSE06, without phonons or spin–orbit coupling, but for the values that name the coupling", "program": "dft"}, "notes": ["Whether the gap is direct is judged in the zone of the magnetic cell, which is twice as large as the crystal's primitive cell and folds its bands.", "Excitations within a partly filled d shell can absorb light far below this gap.", "That is with the moments along c, and is only an estimate, since a magnet's band edges may be other states in the two methods.", "The remaining notes are on the crystal's structure and ground state.", "r²SCAN+U+rVV10 can choose the wrong magnetic order, or give one to a crystal that really has none."], "values": {"band_gap_eV": 4.39, "gap_type": "indirect, but nearly direct", "least_direct_gap_eV": 4.4, "band_gap_with_spin_orbit_eV": 4.24, "sizes_of_the_largest_moments_within_atomic_spheres_μB": {"Mn": 4.39}}, "structure": {"cell": {"a": 7.54, "b": 4.334, "c": 10.208, "beta": 105.75}, "sites": [["Na", "2e", 0.2401, 0.25, 0.4267], ["Mn", "2e", 0.4551, 0.25, 0.8367], ["I", "2e", 0.0939, 0.25, 0.6969], ["Cl", "2e", 0.3882, 0.25, 0.0757], ["Cl", "2e", 0.5781, 0.25, 0.6423]], "relaxed_in": "r²SCAN+U+rVV10 (U = 1.7 eV on Mn)", "starting_structure": "a calculated one from the Alexandria database"}, "ground_state": {"method": "r²SCAN+U+rVV10", "program": "dft", "energy_above_hull_meV_per_atom": 97, "band_gap_eV": 3.75, "band_gap_with_spin_orbit_eV": 3.6, "magnetic_order": "antiferromagnetic"}, "notes_on_the_results": {"notes": ["The gap with spin–orbit coupling is HSE06's, less the 0.15 eV that the coupling takes from the gap in r²SCAN+U+rVV10 on this structure."], "on_the_method": {"known_error": "We have no test on such salts of divalent manganese, and in our tests on ten ionic halides without moments, to which it gave 4 to 6 eV, HSE06 was 1.1 to 2.6 eV narrower than the measured band gap."}}, "run_times": {"this_property": ["HSE06 single point with band energies (20 atoms, 15 k-points, bands at 7 k-points, spin-polarised): 83 s on 32 vCPUs (Intel Xeon)."]}}